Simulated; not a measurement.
{"series": "V through openings in monolayer 1T-HfS₂", "what_changes": "the opening", "about": "These values are gathered from the members' own records, and the series may have further members that aren't given here. A pair of members is compared in the methods that have both. The methods disagree on it if two put it in opposite orders, each by more than any stated margin, and it's otherwise too close to tell if one is within that margin. Signs are counted likewise. A percentage is null where the mean size is within the margin. Agreement between methods doesn't show that they're right.", "quantities": [{"quantity": "the barrier for one neutral atom to pass through, from where it lands on the upper face (0 where it falls into the opening; a low one can hide a deep trap, as it leaves out the energy to get away), in eV", "methods_and_checks": ["Plane-wave PAW DFT in our DFT code, on a neutral, free-standing sheet. r²SCAN+rVV10 (in TaS₂ and NbS₂, rev-vdW-DF2) relaxed the minima and paths, which the learned potential PET-MAD-S 1.6 proposed, and the other functionals are single points at its structures. The barriers are unchecked, as we found no measured one for a metal's passage through a known opening. Against related measurements, mostly on supported sheets or bulk crystals, r²SCAN+rVV10 missed two of our marks. Taking a top under the free atom's energy plus 0.3 eV as passable, it gave 4 of 5 reported outcomes (3 of them inferred with DFT's help), but not the only one that was blocked, Au at bilayer silica. For K on graphene it gave a binding 46% (0.46 eV) stronger, and a height just over 7% lower, than those on graphite, against marks of 25% and 7%. It met our marks on 6 bond lengths in graphene's holes (1.2% off on average; 4 are EXAFS fits of N-doped carbon powders) and on adatoms' sites and magnetism (5 of 6 right, but not Co's site). The search can miss a lower path or minimum. A second one, with other random starts and twice the effort, moved 5 of 58 random cases' barriers by over 0.1 eV: one down by 0.4 eV (53%), and four up by 8 to 14%. Another learned potential led DFT to a barrier over 0.1 eV lower in 2 of 27 (by 4 to 5%), and to such a deeper minimum in 1 of 28 (by 7% of its binding). Cells about twice as large moved 10 barriers by 0.05 eV on average (1.5% of their mean, but 45% of the smallest), and their binding energies by up to 7%, though the cases that depend most on the k-mesh weren't among them. In 4 cases VASP, on the same structures, differed by up to 0.02 eV in the barrier (at most 8%) and up to 0.13 eV in the binding energy (29% of that one)."], "members": [{"member": "no defect", "note": "In r²SCAN+rVV10 the cell's moment is 1 μB at the upper landing and 3 at the top, so the barrier assumes that the spin changes freely on the way. The program couldn't confirm that the top is a first-order saddle. One end of the highest band was in another electronic state than its minimum, and 0.11 eV from it. The finer k-mesh moved r²SCAN+rVV10's binding energy from 3.67 to 3.31 eV, so it probably depends on the cell's size too. On that mesh the guest leaves a band partly filled, which at this coverage costs an energy that a lone atom wouldn't pay.", "r²SCAN+rVV10": 2.92, "HSE06+rVV10": 3.01, "rev-vdW-DF2": 2.56, "RPBE": 2.56}, {"member": "one S vacancy in the upper face", "note": "In r²SCAN+rVV10 the cell's moment is 1 μB at the upper landing and 5 at the top, so the barrier assumes that the spin changes freely on the way.", "r²SCAN+rVV10": 1.94, "HSE06+rVV10": 2.19, "rev-vdW-DF2": 1.88, "RPBE": 2.19}, {"member": "two S vacancies, one in each face and as close as they can be", "r²SCAN+rVV10": 1.96, "HSE06+rVV10": 1.86, "rev-vdW-DF2": 1.5, "RPBE": 1.74}], "agreement": {"margin": 0.1, "all methods": {"on_each_member's_sign": {"agree": 3, "disagree": 0}, "on_each_pair's_order": {"agree": 2, "disagree": 0}}, "HSE06+rVV10 against r²SCAN+rVV10": {"on_each_member's_sign": {"agree": 3, "disagree": 0}, "on_each_pair's_order": {"agree": 2, "disagree": 0}, "mean_difference": 0.08, "mean_absolute_difference_as_percent_of_the_mean_size": 6.5, "mean_absolute_difference_in_changes_between_members_as_percent_of_their_mean_size": 35.7}, "rev-vdW-DF2 against r²SCAN+rVV10": {"on_each_member's_sign": {"agree": 3, "disagree": 0}, "on_each_pair's_order": {"agree": 2, "disagree": 0}, "mean_difference": -0.293, "mean_absolute_difference_as_percent_of_the_mean_size": 12.9, "mean_absolute_difference_in_changes_between_members_as_percent_of_their_mean_size": 40.8}, "RPBE against r²SCAN+rVV10": {"on_each_member's_sign": {"agree": 3, "disagree": 0}, "on_each_pair's_order": {"agree": 2, "disagree": 0}, "mean_difference": -0.11, "mean_absolute_difference_as_percent_of_the_mean_size": 12.2, "mean_absolute_difference_in_changes_between_members_as_percent_of_their_mean_size": 62.2}}}, {"quantity": "the atom's binding energy in the deepest minimum that was found at the opening with the sheet's atoms in their places, from the free atom (positive where it binds), in eV", "methods_and_checks": ["Plane-wave PAW DFT in our DFT code, on a neutral, free-standing sheet. r²SCAN+rVV10 (in TaS₂ and NbS₂, rev-vdW-DF2) relaxed the minima and paths, which the learned potential PET-MAD-S 1.6 proposed, and the other functionals are single points at its structures. The barriers are unchecked, as we found no measured one for a metal's passage through a known opening. Against related measurements, mostly on supported sheets or bulk crystals, r²SCAN+rVV10 missed two of our marks. Taking a top under the free atom's energy plus 0.3 eV as passable, it gave 4 of 5 reported outcomes (3 of them inferred with DFT's help), but not the only one that was blocked, Au at bilayer silica. For K on graphene it gave a binding 46% (0.46 eV) stronger, and a height just over 7% lower, than those on graphite, against marks of 25% and 7%. It met our marks on 6 bond lengths in graphene's holes (1.2% off on average; 4 are EXAFS fits of N-doped carbon powders) and on adatoms' sites and magnetism (5 of 6 right, but not Co's site). The search can miss a lower path or minimum. A second one, with other random starts and twice the effort, moved 5 of 58 random cases' barriers by over 0.1 eV: one down by 0.4 eV (53%), and four up by 8 to 14%. Another learned potential led DFT to a barrier over 0.1 eV lower in 2 of 27 (by 4 to 5%), and to such a deeper minimum in 1 of 28 (by 7% of its binding). Cells about twice as large moved 10 barriers by 0.05 eV on average (1.5% of their mean, but 45% of the smallest), and their binding energies by up to 7%, though the cases that depend most on the k-mesh weren't among them. In 4 cases VASP, on the same structures, differed by up to 0.02 eV in the barrier (at most 8%) and up to 0.13 eV in the binding energy (29% of that one)."], "members": [{"member": "no defect", "note": "The program couldn't confirm that the top is a first-order saddle. One end of the highest band was in another electronic state than its minimum, and 0.11 eV from it. The finer k-mesh moved r²SCAN+rVV10's binding energy from 3.67 to 3.31 eV, so it probably depends on the cell's size too. On that mesh the guest leaves a band partly filled, which at this coverage costs an energy that a lone atom wouldn't pay.", "r²SCAN+rVV10": 3.31, "HSE06+rVV10": 2.97, "rev-vdW-DF2": 3.87, "RPBE": 3.23}, {"member": "one S vacancy in the upper face", "r²SCAN+rVV10": 3.68, "HSE06+rVV10": 3.29, "rev-vdW-DF2": 4.27, "RPBE": 3.58}, {"member": "two S vacancies, one in each face and as close as they can be", "r²SCAN+rVV10": 3.91, "HSE06+rVV10": 3.62, "rev-vdW-DF2": 4.03, "RPBE": 3.45}], "agreement": {"margin": 0.1, "all methods": {"on_each_member's_sign": {"agree": 3, "disagree": 0}, "on_each_pair's_order": {"agree": 2}}, "HSE06+rVV10 against r²SCAN+rVV10": {"on_each_member's_sign": {"agree": 3, "disagree": 0}, "on_each_pair's_order": {"agree": 3, "disagree": 0}, "mean_difference": -0.34, "mean_absolute_difference_as_percent_of_the_mean_size": 9.4, "mean_absolute_difference_in_changes_between_members_as_percent_of_their_mean_size": 16.7}, "rev-vdW-DF2 against r²SCAN+rVV10": {"on_each_member's_sign": {"agree": 3, "disagree": 0}, "on_each_pair's_order": {"agree": 2}, "mean_difference": 0.423, "mean_absolute_difference_as_percent_of_the_mean_size": 11.7, "mean_absolute_difference_in_changes_between_members_as_percent_of_their_mean_size": 78.3}, "RPBE against r²SCAN+rVV10": {"on_each_member's_sign": {"agree": 3, "disagree": 0}, "on_each_pair's_order": {"agree": 2}, "mean_difference": -0.213, "mean_absolute_difference_as_percent_of_the_mean_size": 5.9, "mean_absolute_difference_in_changes_between_members_as_percent_of_their_mean_size": 63.3}}}]}